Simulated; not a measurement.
{"formula": "MgZn14Ga", "space_group": "Amm2", "property": "plasma frequency and Fermi velocity", "method": {"name": "r²SCAN", "program": "The DFT code and BoltzTraP2 26.3.1", "known_error": "In our tests on 28 metals, its plasma frequencies missed the measured ones by 13% in the median and were mostly too high, most of all in the magnets Fe and FeSn, at 1.7 and 2.6 times the measured."}, "notes": ["BoltzTraP2 interpolated the bands from 15024 irreducible k-points. The sums over the Fermi surface are at 300 K, without spin–orbit coupling. The plasma frequency is Drude's, unscreened. All electrons are taken to have one mean free path λ, which isn't calculated. Correlations that make electrons heavier are left out."], "values": {"plasma_frequency_eV": 7.44, "rms_fermi_velocity_1e5_m_per_s": 12.0, "resistivity_times_mean_free_path_1e-16_ohm_m2": 11.5, "lowest_plasma_frequency_eV": 6.58, "highest_plasma_frequency_eV": 8.48, "resistivity_times_mean_free_path_along_best_axis_1e-16_ohm_m2": 9.68, "resistivity_times_mean_free_path_along_worst_axis_1e-16_ohm_m2": 13.9}, "structure": {"cell": {"a": 9.731, "b": 5.303, "c": 9.24}, "sites": [["Mg", "2a", 0, 0, 0], ["Zn", "2b", 0.5, 0, 0.0069], ["Zn", "2b", 0.5, 0, 0.5074], ["Zn", "4c", 0.2533, 0, 0.1745], ["Zn", "4c", 0.2532, 0, 0.6751], ["Zn", "4d", 0, 0.2484, 0.2505], ["Zn", "4e", 0.5, 0.2497, 0.7553], ["Zn", "8f", 0.2622, 0.2505, 0.9238], ["Ga", "2a", 0, 0, 0.4971]], "relaxed_in": "r²SCAN", "starting_structure": "a calculated one from the Alexandria database"}, "ground_state": {"method": "r²SCAN", "program": "dft", "energy_above_hull_meV_per_atom": 50, "magnetic_order": "none"}, "notes_on_the_results": {"notes": ["The plasma frequency is 8.48 eV along a, 7.12 along c and 6.58 along b, with a root mean square of 7.44. On their own k-mesh, these sums have 0.22 states per eV and atom at the Fermi level.", "The resistivity times λ is 9.68 × 10⁻¹⁶ Ω m² along a, 11.7 along c and 13.9 along b, with a harmonic mean of 11.5."]}, "run_times": {"this_property": ["r²SCAN single point with band energies, 24 runs (16 atoms, 180 k-points): from 10 s (bands at 65 k-points) to 7.0 min (bands at 1,878 k-points) on 16 vCPUs, summing to 63 min.", "BoltzTraP2, band interpolation and Boltzmann transport, 5 runs (16 atoms): from 14 s (9 bands, 65 irreducible k-points) to 51 s (10 bands, 2,712 irreducible k-points) on 4 vCPUs (Intel Xeon), summing to 2.0 min.", "BoltzTraP2, band interpolation and Boltzmann transport, 2 runs (16 atoms, 10 bands): 2.8 min (7,272 irreducible k-points) and 17 min (15,024 irreducible k-points) on 32 vCPUs (Intel Xeon).", "Together these used 27 vCPU-hours."]}}